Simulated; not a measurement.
{"material": "amorphous Zr₆₂Ni₂₁Ta₁₇", "family": "amorphous metals", "design": {"base": "Zr", "second": "Ta", "second_percent": 17, "third": "Ni", "third_percent": 21, "fourth": null, "fourth_percent": 0}, "nominal_atomic_percent": {"Ni": 21.0, "Ta": 17.0, "Zr": 62.0}, "method": "One cell of this glass, which learned potentials quenched from the melt and DFT then relaxed. One cell's values scatter about the glass's. So fast a quench leaves more disorder than a real glass has, and the composition may really crystallise or unmix. VASP then calculated the cells in r²SCAN at one k-point, without spin. A cell counts as relaxed if no force is over 0.15 eV/Å. For the moduli, our DFT code relaxed the atoms of this cell further, to a tolerance of 0.01 eV/Å, in r²SCAN at one k-point, at VASP's volume and with spin treated as in VASP. No atom moved by more than 0.05 Å. Our DFT code then relaxed the atoms again under each of six strains, at ±1%. A cell gives no moduli if an atom then moves by over 0.15 Å. One k-point is coarse for a metal, so a finer mesh could move the moduli either way. The moduli are Voigt's averages, an upper bound. Neighbours are counted within the mean of their solid-angle shells, and their means are over the atoms. The mean bond length averages each kind of bond's median. The formation energy is from the elements' crystals and molecules, whose runs had their own cutoff and k-meshes, with no correction.", "check_against_measurements": {"summary": "Against measurements on amorphous metals, this method's mean error, and its root-mean-square error in a change, were: density 3% high and 9% (31 cases); Young's modulus 9% low and 17% (58 cases, and 2 with no value). Over amorphous materials of all sorts, they were 1% high and 2% for 50 bond lengths, and 1% high and 13% for 53 coordination numbers. No formation energy or thermal conductivity was compared. Magnetisations were compared almost only for alloys rich in Fe, Co and Ni. The spins start parallel, so a dilute alloy can keep a moment here and really be no ferromagnet, as Co₄₅Y₅₅ did, with 0.12 T. Moduli for which DFT relaxed the atoms under strain, as here, weren't compared with measurements. In those that were, a learned potential proposed how the atoms shift, which relaxes them less fully, and so gives stiffer values. So this record's method is probably further below measured moduli, on average, than that comparison shows.", "properties": {"density": {"bar": "missed, with an error in a change of 9%, against a bar of 5.5% and 80% for predicting no change", "least_change_taken_as_resolved": "10%"}, "Young's modulus": {"bar": "unchecked", "least_change_taken_as_resolved": "22%"}}}, "atoms_in_the_cell": {"Ni": 21, "Ta": 16, "Zr": 61}, "density_g_per_cm3": 8.361, "youngs_modulus_gpa": 69.096, "mean_coordination": 12.327, "mean_bond_length_angstrom": 3.029, "formation_energy_ev_per_atom": -0.046, "bulk_modulus_gpa": 116.361, "shear_modulus_gpa": 24.659, "failures": [], "structure_from_the_learned_potential": {"cubic_cell_side_angstrom": 12.441, "positions_angstrom": {"Ni": [[6.937, 2.886, 3.071], [9.387, 4.191, 2.432], [7.987, 11.923, 0.659], [8.52, 11.73, 4.483], [1.509, 10.506, 4.078], [0.191, 3.576, 7.319], [1.806, 6.383, 1.404], [5.017, 4.833, 3.044], [7.609, 3.589, 5.459], [3.263, 6.66, 7.415], [6.609, 5.942, 8.792], [0.554, 11.078, 9.442], [1.138, 7.689, 7.006], [1.491, 2.545, 9.318], [1.905, 1.78, 0.959], [5.659, 9.254, 10.27], [4.653, 1.175, 7.014], [11.947, 5.5, 10.739], [9.835, 4.656, 4.726], [7.805, 11.321, 7.75], [3.002, 4.406, 10.495]], "Ta": [[8.869, 6.733, 1.345], [10.827, 6.068, 8.613], [5.812, 1.211, 9.323], [1.997, 4.23, 2.54], [10.784, 8.828, 1.931], [8.652, 1.973, 1.371], [1.961, 2.094, 6.38], [6.026, 10.384, 0.564], [5.687, 3.864, 10.605], [4.54, 11.49, 10.78], [10.987, 10.166, 4.414], [9.113, 0.944, 8.655], [10.934, 8.459, 6.79], [6.146, 7.498, 1.775], [10.094, 12.088, 6.333], [6.13, 7.96, 4.7]], "Zr": [[7.023, 4.459, 0.806], [3.618, 12.09, 1.194], [6.006, 8.285, 7.802], [4.862, 2.83, 4.957], [7.944, 9.513, 2.924], [7.393, 5.495, 3.743], [12.086, 0.902, 8.017], [0.038, 8.457, 9.24], [1.553, 7.071, 11.436], [0.529, 11.65, 1.927], [7.525, 11.275, 10.305], [4.059, 5.426, 0.322], [0.645, 0.735, 11.279], [10.461, 10.757, 8.922], [11.788, 5.778, 2.245], [8.681, 9.405, 12.386], [7.194, 0.97, 6.272], [8.807, 8.243, 9.201], [9.917, 7.347, 4.249], [6.053, 10.712, 5.184], [1.947, 10.419, 11.473], [1.34, 5.343, 8.712], [6.472, 0.267, 2.911], [8.45, 9.42, 6.188], [12.308, 0.396, 4.713], [5.312, 5.713, 6.183], [0.681, 10.525, 6.748], [8.678, 5.323, 10.21], [9.922, 11.848, 2.217], [3.084, 9.159, 9.037], [10.737, 7.365, 11.72], [4.269, 6.43, 9.7], [1.066, 3.919, 12.107], [4.482, 2.69, 1.759], [6.669, 7.137, 11.479], [10.3, 4.195, 0.039], [3.979, 8.486, 0.007], [2.142, 1.644, 3.489], [9.944, 3.182, 6.914], [11.816, 5.75, 6.077], [3.447, 1.899, 11.167], [10.133, 0.574, 11.587], [4.279, 9.766, 2.995], [9.342, 1.929, 4.127], [1.284, 8.859, 1.611], [11.776, 2.147, 1.784], [3.86, 3.453, 8.131], [11.239, 3.142, 9.752], [8.516, 6.216, 6.772], [6.111, 1.04, 12.291], [2.656, 0.111, 8.657], [5.22, 11.146, 7.937], [3.593, 6.881, 3.269], [2.4, 4.932, 5.475], [0.654, 8.061, 4.456], [12.234, 3.405, 4.508], [8.188, 2.531, 10.807], [11.556, 10.31, 11.921], [3.494, 8.844, 5.934], [3.308, 12.039, 5.29], [6.99, 3.526, 7.927]]}}, "structure_relaxed_by_dft": {"cubic_cell_side_angstrom": 12.44, "positions_angstrom": {"Ni": [[6.967, 2.908, 3.126], [9.395, 4.142, 2.481], [7.966, 11.786, 0.646], [8.527, 11.821, 4.463], [1.514, 10.544, 4.0], [0.198, 3.681, 7.259], [2.129, 6.642, 1.722], [5.221, 4.712, 2.779], [7.608, 3.633, 5.555], [3.287, 6.774, 7.593], [6.8, 6.029, 8.882], [0.702, 11.009, 9.325], [1.103, 7.661, 7.038], [1.45, 2.448, 9.186], [1.671, 1.162, 0.672], [5.839, 9.168, 10.434], [4.567, 1.236, 6.895], [12.131, 5.309, 11.01], [9.783, 4.779, 4.794], [7.783, 11.508, 7.688], [2.789, 4.309, 10.73]], "Ta": [[8.869, 6.644, 1.313], [11.027, 6.153, 8.688], [5.722, 1.132, 9.239], [2.211, 4.493, 2.931], [10.655, 8.81, 1.857], [8.53, 1.921, 1.36], [1.893, 2.267, 6.061], [5.956, 10.393, 0.822], [5.51, 3.692, 10.683], [4.589, 11.384, 10.668], [11.077, 10.13, 4.361], [9.159, 1.013, 8.607], [11.045, 8.601, 6.763], [6.25, 7.461, 1.82], [10.117, 11.94, 6.282], [6.243, 8.021, 4.92]], "Zr": [[7.058, 4.367, 0.786], [3.661, 12.061, 1.325], [6.125, 8.366, 8.024], [4.696, 3.052, 4.823], [7.924, 9.539, 2.978], [7.396, 5.498, 3.833], [12.063, 1.06, 7.761], [0.176, 8.512, 9.321], [1.626, 6.874, 11.602], [0.489, 11.55, 1.865], [7.51, 11.264, 10.227], [4.121, 5.441, 0.406], [0.319, 0.642, 10.979], [10.6, 10.941, 8.968], [11.863, 5.928, 2.09], [8.483, 9.27, 12.398], [7.044, 1.049, 6.197], [9.067, 8.27, 9.274], [9.959, 7.348, 4.232], [5.991, 10.723, 4.981], [1.996, 10.636, 11.51], [1.386, 5.361, 8.772], [6.351, 0.352, 2.932], [8.47, 9.503, 6.302], [12.322, 0.442, 4.616], [5.365, 5.802, 6.376], [0.763, 10.581, 6.62], [8.889, 5.265, 10.123], [9.855, 11.81, 2.259], [3.186, 9.14, 9.09], [10.822, 7.286, 11.738], [4.363, 6.193, 9.691], [1.219, 3.748, 0.25], [4.37, 2.721, 1.514], [6.683, 6.916, 11.504], [10.306, 4.097, 0.083], [4.06, 8.495, 12.351], [2.009, 1.763, 3.199], [9.864, 3.474, 7.087], [11.859, 5.812, 6.066], [3.269, 1.654, 11.076], [9.864, 0.623, 11.592], [3.881, 9.565, 2.978], [9.283, 1.981, 4.216], [1.06, 8.81, 1.375], [11.515, 1.866, 1.644], [3.722, 3.318, 8.119], [11.349, 3.177, 9.783], [8.563, 6.385, 6.848], [6.07, 0.961, 12.24], [2.667, 0.042, 8.449], [5.206, 11.118, 7.755], [3.961, 6.695, 3.608], [2.362, 5.161, 5.717], [0.862, 8.059, 4.354], [12.073, 3.511, 4.284], [8.056, 2.582, 10.607], [11.39, 10.362, 11.913], [3.512, 8.821, 5.995], [3.315, 12.175, 5.099], [6.796, 3.624, 7.944]]}}, "run_times": ["tight r²SCAN relaxation in our DFT code, 6 runs (98 to 105 atoms): 73 to 195 s each on 16 vCPUs (AMD EPYC, Intel Xeon).", "r²SCAN relaxations in our DFT code at a strain of each sign, 27 runs (98 to 105 atoms): 107 to 410 s each on 16 vCPUs (AMD EPYC, Intel Xeon)."]}